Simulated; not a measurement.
{"material": "amorphous SiO₂/largely crystalline HfO₂ with an oxide layer of 75% U and 25% Al", "family": "dipole layers between amorphous silica and largely crystalline hafnia", "design": {"dopant": "U", "codopant": "Al", "share": 25}, "added_cations_1e14_per_cm2": {"Al": 1.81, "U": 5.44}, "method": "Learned potentials made this structure. NEP89 quenched the two films, and PET-MAD relaxed them, and then, with every mass set to 25 u, melted the middle of the stack at 5000 K, held it at 3200 K for 4.5 ps, cooled it to 1400 K in 9 ps and then to 100 K, and relaxed it. r²SCAN at 500 eV (PAW, Γ point, dipole correction) then relaxed it for up to 12 steps, towards 0.12 eV/Å. Atoms tagged 0 stayed where the potentials put them, and those tagged 2 moved as one body. The undoped stacks' and crystalline oxides' values were calculated beforehand in the DFT code, with the same PAW files. A threshold shift is the vacuum step of a blank, which is the same stack with a layer of HfO₂, less this stack's.", "check_against_measurements": "This method missed its check: for six elements, differences between mean shifts were 0.32 V off, where 0.25 was allowed and predicting no change gives 0.44. That supports a large change's direction, and not its size. The other quantities are unchecked. Measured with Al alone, in other stacks: +40 mV for each 10¹⁴/cm² (Suarez-Segovia et al., IEEE Electron Device Letters), and +0.12 V for 0.56 nm of its oxide (Zheng et al., IEEE Transactions on Electron Devices, 2022). No measured shift was compared for U.", "limits": "There is no silicon channel, gate metal or fixed charge, and the layer was put at the interface by hand. The potentials have no explicit long-range electrostatics. PET-MAD's energies favour large dipoles more than r²SCAN's do, so it probably exaggerates differences between layers. The slab's free faces can set its gap. The melt's height is fixed by an assumed volume for each oxide, which the added thickness mostly repeats.", "note": "This is one small glass. Its step scatters from glass to glass by 0.6 to 1.2 V, depending on the layer, so only the mean of many is a prediction. A state's shares are as the DFT code divides it among the atoms, and another division would give other shares.", "zero_of_the_shifts": "The blank only adds HfO₂ to HfO₂, which should shift nothing, yet its vacuum step lies 0.26 ± 0.05 V from that of the stack with no layer, for an unknown cause. So the zero of these shifts is unsure by about that much, and those from the blank were mostly more negative than the measured ones. This layer's mean shift is negative from the blank and positive from the stack with no layer, so the calculation doesn't show which way it moves a threshold.", "threshold_shift_of_all_cells_V": {"mean": -0.113, "standard_error": 0.063, "cells": 118, "mean_from_the_stack_with_no_layer": 0.161}, "r2SCAN": {"vacuum_step_hafnia_less_silica_eV": -0.965, "slab_gap_eV": 1.772, "highest_filled_state_shares": {"O": 0.94, "Si": 0.0, "Hf": 0.05, "U": 0.01, "Al": 0.0}, "lowest_empty_state_shares": {"O": 0.11, "Si": 0.0, "Hf": 0.0, "U": 0.89, "Al": 0.0}, "threshold_shift_V": 0.418, "largest_force_left_eV_per_angstrom": 0.085, "dopants": {"Al": {"effective_coordination_number": 4.35, "oxygen_bond_angstrom": 1.798, "share_of_its_oxygens_on_Si": 0.11, "share_of_its_oxygens_on_Hf": 0.89}, "U": {"effective_coordination_number": 4.16, "oxygen_bond_angstrom": 1.984, "share_of_its_oxygens_on_Si": 0.13, "share_of_its_oxygens_on_Hf": 0.52}}, "Si_O_Si_bridges": 45, "oxygens_on_one_Si": 6, "O_O_bonds": 0}, "structure_from_the_learned_potentials": {"cell_angstrom": [10.5, 10.5, 30.0], "elements": "O O Si Si O O O O O Si O O O Si Si Si O O Si O Si O O Si O Si O Si O O O O O O O Si Si O Si O Si Si Si O O O Si Si O Si O O O O Si O O Si O O O O O O Si O O O O O Si O Hf O O O O Hf Hf Hf O O O O O Hf O Hf O Hf O O O O Hf Hf O O Hf O O O Hf Hf Hf O O O O Hf O O Hf O O Hf Hf O O O O O O O O Hf O Hf O O O O Hf O O O Hf Hf O Hf O O Hf O U O O U O O O O O U O Al O O O U O O Al O O U O O U O O O O", "tags": "01011100010100111110101100111011011000000010000101000001101110110101001122121222111121212111222212121112122211222112112212211112111212212221121211111111111111111111111111111", "positions_angstrom": [[4.548, 9.423, 6.144], [9.852, 3.573, 9.16], [1.286, 8.733, 8.753], [0.45, 2.474, 9.614], [9.464, 1.885, 15.589], [3.667, 1.839, 10.751], [8.358, 1.677, 8.314], [8.595, 7.397, 7.608], [8.01, 4.345, 7.42], [4.539, 5.521, 9.936], [7.079, 8.586, 5.655], [10.221, 1.328, 10.489], [4.397, 6.359, 8.531], [4.321, 5.8, 7.035], [3.538, 8.89, 13.042], [3.118, 1.078, 12.055], [8.914, 8.635, 9.881], [0.849, 7.95, 18.903], [9.424, 5.764, 11.415], [0.946, 1.65, 8.296], [9.366, 7.322, 9.013], [2.76, 8.645, 8.066], [5.946, 1.458, 9.55], [3.744, 3.638, 13.435], [8.089, 6.135, 5.428], [7.242, 4.876, 6.075], [4.39, 7.776, 12.25], [4.58, 2.366, 9.535], [3.887, 10.19, 12.146], [6.336, 0.711, 5.172], [5.736, 6.269, 10.761], [3.052, 5.55, 10.588], [6.229, 2.314, 7.212], [0.465, 5.482, 16.171], [2.42, 4.264, 12.747], [0.662, 1.818, 6.686], [0.393, 9.435, 6.079], [3.767, 2.085, 8.146], [6.037, 2.273, 5.614], [2.039, 2.406, 6.11], [8.977, 3.139, 7.883], [6.831, 1.205, 8.212], [0.402, 0.036, 11.163], [0.237, 0.528, 5.78], [6.647, 10.227, 7.591], [4.456, 2.57, 5.473], [3.451, 2.866, 6.729], [8.674, 8.574, 11.492], [1.895, 8.942, 5.637], [1.884, 4.664, 11.28], [9.952, 2.892, 6.601], [6.951, 3.549, 5.103], [3.434, 4.455, 7.011], [9.718, 8.455, 5.485], [8.378, 7.651, 6.02], [4.929, 3.953, 9.663], [1.579, 3.33, 10.378], [3.227, 8.516, 6.492], [9.708, 9.782, 12.04], [0.499, 5.431, 11.454], [1.52, 0.733, 12.118], [3.613, 6.975, 6.164], [7.256, 2.901, 17.045], [6.419, 6.6, 13.326], [6.135, 9.835, 6.094], [8.939, 6.024, 9.868], [0.512, 7.299, 8.93], [9.285, 7.228, 12.134], [0.296, 9.447, 7.692], [5.799, 5.492, 6.469], [5.917, 7.348, 11.982], [1.224, 9.562, 10.145], [1.581, 0.097, 23.368], [5.415, 8.851, 22.888], [9.39, 7.077, 20.997], [0.212, 0.1, 24.84], [9.735, 3.479, 17.691], [9.418, 1.846, 24.468], [1.58, 7.097, 23.366], [9.418, 8.845, 24.47], [1.382, 3.523, 21.203], [7.043, 8.531, 11.703], [9.412, 5.589, 18.997], [3.481, 1.992, 13.345], [5.461, 7.1, 24.847], [5.58, 5.376, 20.778], [8.272, 0.096, 24.896], [0.021, 5.271, 20.698], [2.692, 1.847, 23.084], [8.082, 3.615, 18.95], [7.619, 0.113, 17.376], [8.925, 7.423, 17.386], [0.213, 7.1, 24.841], [8.272, 3.597, 24.895], [4.165, 8.845, 24.472], [6.829, 7.097, 23.373], [1.606, 2.524, 16.18], [0.165, 5.352, 22.883], [7.721, 0.083, 19.566], [7.94, 1.847, 23.084], [6.863, 1.999, 19.532], [1.226, 1.943, 19.01], [6.941, 4.396, 13.372], [1.58, 3.597, 23.367], [5.268, 8.718, 20.73], [8.272, 7.096, 24.897], [5.461, 0.099, 24.845], [7.941, 5.348, 23.083], [2.954, 6.867, 17.737], [0.002, 1.718, 20.757], [7.943, 8.846, 23.084], [5.461, 3.599, 24.847], [4.164, 5.346, 24.473], [1.408, 7.137, 21.249], [9.132, 0.178, 21.147], [4.165, 1.846, 24.473], [8.204, 8.972, 16.334], [6.731, 7.112, 21.162], [0.166, 8.851, 22.884], [5.414, 5.352, 22.889], [4.046, 2.271, 20.505], [0.212, 3.598, 24.839], [3.02, 3.598, 24.895], [6.489, 8.025, 16.036], [6.59, 8.771, 19.208], [2.8, 3.32, 19.536], [3.662, 2.692, 17.78], [6.83, 0.096, 23.373], [1.212, 0.046, 21.187], [6.402, 3.616, 21.335], [3.71, 8.749, 19.559], [3.02, 0.096, 24.895], [10.473, 8.908, 20.8], [0.165, 1.852, 22.882], [2.694, 8.847, 23.08], [6.219, 0.137, 21.134], [9.417, 5.347, 24.469], [6.829, 3.597, 23.373], [5.414, 1.852, 22.889], [2.85, 6.909, 19.801], [3.943, 5.026, 19.696], [3.019, 7.096, 24.894], [8.109, 7.162, 19.419], [2.692, 5.347, 23.082], [3.818, 8.285, 16.428], [6.898, 5.051, 15.201], [9.573, 8.316, 14.762], [0.602, 9.436, 14.66], [4.366, 6.667, 15.525], [5.078, 4.11, 12.691], [1.946, 8.588, 13.159], [1.853, 0.286, 14.859], [7.741, 10.379, 14.789], [10.445, 1.715, 17.29], [7.208, 2.512, 13.886], [5.69, 1.967, 20.958], [9.265, 1.407, 19.002], [3.414, 10.027, 17.004], [4.277, 6.969, 21.212], [7.333, 1.563, 15.674], [9.329, 3.536, 20.613], [6.901, 5.318, 19.196], [6.12, 6.585, 15.11], [1.446, 5.286, 19.231], [1.614, 8.086, 15.975], [0.562, 6.678, 17.473], [8.485, 4.706, 12.143], [3.823, 3.746, 15.032], [3.409, 1.866, 15.986], [10.248, 10.117, 16.578], [5.146, 1.175, 15.667], [4.126, 9.126, 14.529], [9.073, 9.018, 19.358]]}, "structure_after_r2SCAN": {"cell_angstrom": [10.5, 10.5, 30.0], "elements": "O O Si Si O O O O O Si O O O Si Si Si O O Si O Si O O Si O Si O Si O O O O O O O Si Si O Si O Si Si Si O O O Si Si O Si O O O O Si O O Si O O O O O O Si O O O O O Si O Hf O O O O Hf Hf Hf O O O O O Hf O Hf O Hf O O O O Hf Hf O O Hf O O O Hf Hf Hf O O O O Hf O O Hf O O Hf Hf O O O O O O O O Hf O Hf O O O O Hf O O O Hf Hf O Hf O O Hf O U O O U O O O O O U O Al O O O U O O Al O O U O O U O O O O", "tags": "01011100010100111110101100111011011000000010000101000001101110110101001122121222111121212111222212121112122211222112112212211112111212212221121211111111111111111111111111111", "positions_angstrom": [[4.548, 9.423, 6.144], [9.864, 3.534, 9.174], [1.286, 8.733, 8.753], [0.491, 2.463, 9.63], [10.0, 1.374, 15.702], [3.68, 1.682, 10.759], [8.358, 1.677, 8.314], [8.595, 7.397, 7.608], [8.01, 4.345, 7.42], [4.561, 5.501, 9.924], [7.079, 8.586, 5.655], [10.336, 1.329, 10.58], [4.397, 6.359, 8.531], [4.321, 5.8, 7.035], [3.751, 8.748, 13.188], [3.207, 0.888, 12.077], [8.895, 8.557, 9.909], [1.408, 7.407, 18.988], [9.54, 5.672, 11.43], [0.946, 1.65, 8.296], [9.372, 7.274, 9.018], [2.76, 8.645, 8.066], [5.951, 1.45, 9.552], [3.963, 3.433, 13.408], [8.089, 6.135, 5.428], [7.242, 4.876, 6.075], [4.564, 7.592, 12.439], [4.561, 2.316, 9.552], [4.003, 10.017, 12.209], [6.336, 0.711, 5.172], [5.792, 6.194, 10.742], [3.095, 5.575, 10.611], [6.229, 2.314, 7.212], [0.871, 5.093, 16.151], [2.682, 4.121, 12.697], [0.662, 1.818, 6.686], [0.393, 9.435, 6.079], [3.767, 2.085, 8.146], [6.037, 2.273, 5.614], [2.039, 2.406, 6.11], [8.977, 3.139, 7.883], [6.831, 1.205, 8.212], [0.452, -0.013, 11.218], [0.237, 0.528, 5.78], [6.647, 10.227, 7.591], [4.456, 2.57, 5.473], [3.451, 2.866, 6.729], [8.739, 8.48, 11.526], [1.895, 8.942, 5.637], [2.006, 4.598, 11.302], [9.952, 2.892, 6.601], [6.951, 3.549, 5.103], [3.434, 4.455, 7.011], [9.718, 8.455, 5.485], [8.378, 7.651, 6.02], [4.875, 3.909, 9.696], [1.666, 3.313, 10.341], [3.227, 8.516, 6.492], [9.753, 9.703, 12.043], [0.618, 5.346, 11.55], [1.613, 0.553, 12.214], [3.613, 6.975, 6.164], [7.726, 2.477, 17.114], [6.614, 6.292, 13.297], [6.135, 9.835, 6.094], [9.03, 5.952, 9.888], [0.512, 7.299, 8.93], [9.387, 7.138, 12.14], [0.296, 9.447, 7.692], [5.799, 5.492, 6.469], [6.056, 7.148, 12.042], [1.247, 9.547, 10.151], [2.179, -0.469, 23.422], [6.014, 8.286, 22.943], [9.968, 6.512, 21.088], [0.81, -0.465, 24.895], [10.21, 2.935, 17.762], [10.016, 1.281, 24.523], [2.178, 6.531, 23.421], [10.016, 8.28, 24.525], [1.981, 2.962, 21.25], [7.124, 8.389, 11.812], [10.012, 5.082, 19.054], [3.595, 1.802, 13.372], [6.059, 6.534, 24.901], [6.128, 4.831, 20.854], [8.871, -0.469, 24.951], [0.621, 4.72, 20.758], [3.291, 1.281, 23.139], [8.608, 3.087, 19.067], [7.998, -0.359, 17.47], [9.325, 6.901, 17.468], [0.811, 6.534, 24.896], [8.87, 3.032, 24.95], [4.763, 8.28, 24.526], [7.427, 6.532, 23.428], [2.077, 2.373, 16.295], [0.763, 4.787, 22.938], [8.301, -0.47, 19.641], [8.539, 1.282, 23.139], [7.475, 1.446, 19.619], [1.811, 1.437, 19.039], [7.212, 4.044, 13.423], [2.178, 3.032, 23.422], [5.843, 8.149, 20.752], [8.87, 6.53, 24.952], [6.059, -0.467, 24.9], [8.54, 4.782, 23.138], [3.356, 6.344, 17.675], [0.594, 1.144, 20.82], [8.541, 8.281, 23.139], [6.059, 3.033, 24.902], [4.763, 4.781, 24.528], [2.01, 6.562, 21.283], [9.705, -0.349, 21.221], [4.764, 1.28, 24.528], [8.546, 8.449, 16.477], [7.279, 6.565, 21.218], [0.764, 8.286, 22.939], [6.013, 4.786, 22.944], [4.654, 1.77, 20.52], [0.81, 3.033, 24.894], [3.618, 3.032, 24.95], [6.787, 7.649, 16.081], [7.198, 8.215, 19.265], [3.374, 2.813, 19.583], [4.201, 2.253, 17.778], [7.428, -0.47, 23.428], [1.801, -0.52, 21.211], [7.004, 3.072, 21.376], [4.404, 8.087, 19.382], [3.619, -0.469, 24.95], [11.053, 8.331, 20.864], [0.763, 1.286, 22.937], [3.292, 8.282, 23.135], [6.774, -0.422, 21.17], [10.015, 4.781, 24.524], [7.427, 3.032, 23.428], [6.012, 1.287, 22.944], [3.414, 6.336, 19.783], [4.528, 4.507, 19.708], [3.618, 6.531, 24.949], [8.675, 6.61, 19.523], [3.291, 4.782, 23.137], [4.179, 7.992, 16.564], [7.129, 4.762, 15.208], [9.897, 7.864, 14.883], [0.844, 9.103, 14.84], [4.617, 6.48, 15.45], [5.366, 3.736, 12.697], [2.15, 8.427, 13.313], [2.005, 0.043, 15.228], [8.164, 9.96, 14.901], [11.042, 1.226, 17.343], [7.706, 2.226, 14.071], [6.276, 1.421, 21.027], [9.9, 0.787, 19.029], [3.829, 9.714, 17.158], [4.812, 6.443, 21.245], [7.784, 1.122, 15.784], [9.928, 2.982, 20.65], [7.479, 4.783, 19.302], [6.357, 6.286, 15.072], [2.026, 4.716, 19.269], [1.988, 7.774, 16.096], [1.036, 6.202, 17.512], [8.648, 4.558, 12.143], [4.1, 3.544, 15.009], [3.811, 1.637, 15.943], [10.528, 9.558, 16.712], [5.547, 1.016, 15.559], [4.319, 9.028, 14.67], [9.649, 8.466, 19.443]]}, "run_times": ["melt and quench of 2 cells with the learned potential PET-MAD, 64 runs (173 atoms): 2,999 to 6,741 s each on 4 vCPUs (AMD EPYC, Intel Xeon).", "r²SCAN relaxation, 126 runs (173 atoms): 633 to 6,068 s each on 16 vCPUs (AMD EPYC, Intel Xeon).", "HSE06 single point, 4 runs (173 atoms): 687 to 966 s each on 16 vCPUs (AMD EPYC, Intel Xeon)."]}